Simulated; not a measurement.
{"formula": "Rh6ZnAl5", "space_group": "Cmmm", "property": "electric field gradients and quadrupole couplings", "method": {"name": "r²SCAN", "program": "dft", "known_error": "In our tests on 74 crystals, 83 quadrupole couplings of various elements lay typically 10% from the measured ones, and within 25% four times in five, though small ones can be far off."}, "notes": ["The gradients are for atoms at rest. Vzz is the tensor's principal value of largest size. A coupling is the size of eQVzz/h, for the isotope's tabulated quadrupole moment Q (Stone, IAEA, INDC(NDS)-0833, 2021). A site's number counts its element's sites in the structure's order."], "caution": "Some of these results are doubtful; see the notes after them.", "structure": {"cell": {"a": 4.209, "b": 12.629, "c": 5.954}, "sites": [["Rh", "4k", 0, 0, 0.2536], ["Rh", "8n", 0, 0.3319, 0.251], ["Zn", "2b", 0.5, 0, 0], ["Al", "2c", 0.5, 0, 0.5], ["Al", "4i", 0, 0.1652, 0], ["Al", "4j", 0, 0.1669, 0.5]], "relaxed_in": "r²SCAN", "starting_structure": "a calculated one from the Alexandria database"}, "values": {"sites": {"Rh1": {"Vzz_1e21_V_per_m2": null}, "Rh2": {"Vzz_1e21_V_per_m2": null}, "Zn": {"Vzz_1e21_V_per_m2": null}, "Al1": {"Vzz_1e21_V_per_m2": 0.36, "asymmetry": 0.45, "Vzz_axis": "along b", "isotope": "27Al", "quadrupole_coupling_size_MHz": 1.26, "highest_NQR_line_MHz": 0.366}, "Al2": {"Vzz_1e21_V_per_m2": -0.03}, "Al3": {"Vzz_1e21_V_per_m2": -0.15, "asymmetry": 0.99, "isotope": "27Al", "quadrupole_coupling_size_MHz": 0.542, "highest_NQR_line_MHz": 0.144}}}, "ground_state": {"method": "r²SCAN", "program": "dft", "energy_above_hull_meV_per_atom": 0, "magnetic_order": "none"}, "notes_on_the_results": {"notes": ["In 10²¹ V/m², Vzz comes out as +1.27 (asymmetry 0.52) at Rh1, −1.03 (asymmetry 0.40) at Rh2 and −0.09 (asymmetry 0.81) at Zn. That isn't given as a value, since it changes much with the k-points.", "At Al2, a coarser mesh of k-points changes the gradient by 36%.", "By Löwdin's projections, Al1's p orbital along the axis of Vzz holds 0.71 electrons, and the two across it 0.78 each on average; Al2's p orbital along the axis of Vzz holds 0.78 electrons, and the two across it 0.74 each on average; Al3's p orbital along the axis of Vzz holds 0.73 electrons, and the two across it 0.73 each on average. These counts move charge from anions to cations, so they compare only between sites with like neighbours, and to about 0.03 electron. In our tests an imbalance of under 0.2 electron followed the gradient poorly.", "At Al2 the asymmetry comes out as 0.93, with Vzz along b, and 27Al's coupling and highest NQR line as 0.117 and 0.031 MHz. Only Vzz is given as a value, and it shows only that the gradient is near zero, since in a metal so small a one may be mostly the k-mesh's noise.", "Where the asymmetry is near 1, Vzz's sign and axis say little."]}, "run_times": {"this_property": ["r²SCAN single point with electric field gradients (12 atoms, 1,200 k-points): 14 s on 16 vCPUs (AMD EPYC).", "r²SCAN single point with electric field gradients (12 atoms, 540 k-points): 20 s on 4 vCPUs (AMD EPYC).", "r²SCAN single point (12 atoms, 540 k-points): 29 s on 4 vCPUs (AMD EPYC).", "Together these used 7.0 vCPU-minutes."]}}